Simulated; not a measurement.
{"formula": "TlAg2GaTe4", "space_group": "I-4", "property": "orbital make-up of the electronic states", "method": {"name": "r²SCAN+rVV10, with Löwdin's projections of the states", "program": "our DFT code", "known_error": "In our tests on 61 crystals, our DFT code and VASP agreed within 0.05 eV on a centre and 1 point on a share nine times in ten, but another choice of orbitals often changes a share by 10 to 60% of itself, and typically moves a centre by 0.1 eV, or by 0.3 for an early metal's d and 0.7 for a metal's p."}, "notes": ["Our DFT code projects the states on free atoms' orbitals, made orthogonal by Löwdin's method, and our own script averages over energy, so counts and shares are approximate.", "A shell's centre is the mean energy of the middle 80% of its filled states, over all its element's atoms, and its marks are the means around their 10% and 90% points. Its count includes its share of the bonds, so a formally empty shell has one too.", "Energies are from the valence-band top, and states are counted down to −12 eV, or −17 for Tl 6s, Tl 6p, Ga 4s, Ga 4p, Te 5s and Te 5p. A shell may have gaps between its marks, so its centre is a mean and needn't be a level. Weight in a distant band can pull a mark far out, and the centre too.", "The shares of the highest filled and the lowest empty state are means over any states that are degenerate with them. Those within 0.3 eV can differ, since a flatter band nearby can outweigh that state.", "The rest of the states lies in shells that aren't named, such as most elements' outer s, or in no orbital, as between the atoms. Most metals' empty p shells aren't projected on, so their neighbours' counts and shares take in part of that weight.", "These states are calculated without spin–orbit coupling, which would split Te 5p and Tl 6p, and could mix or swap the make-up of the band edges.", "The remaining notes are on the crystal's structure and ground state.", "r²SCAN+rVV10 puts Cu's and Ag's filled d levels too high, so such a compound's gap is typically 0.6 to 1.1 eV too narrow, and can close.", "With spin–orbit coupling a gap in r²SCAN+rVV10 is usually too narrow, so it needn't be nearer the real one than the gap without."], "caution": "Some of these results are doubtful; see the notes after them.", "values": {"filled_shells": {"Tl 6s": {"electrons_per_atom": 1.4, "centre_eV": -6.78, "lower_mark_eV": -10.8, "upper_mark_eV": -4.1}, "Tl 6p": {"electrons_per_atom": 1.6, "centre_eV": null, "lower_mark_eV": null, "upper_mark_eV": -1.3}, "Ag 4d": {"electrons_per_atom": 9.9, "centre_eV": -3.97, "lower_mark_eV": -4.6, "upper_mark_eV": -2.2}, "Ga 4s": {"electrons_per_atom": 1.2, "centre_eV": -7.26, "lower_mark_eV": -12.1, "upper_mark_eV": -4.2}, "Ga 4p": {"electrons_per_atom": 1.9, "centre_eV": null, "lower_mark_eV": null, "upper_mark_eV": -1.8}, "Te 5s": {"electrons_per_atom": 1.7, "centre_eV": -11.33, "lower_mark_eV": -12.4, "upper_mark_eV": -7.4}, "Te 5p": {"electrons_per_atom": 4.4, "centre_eV": -2.64, "lower_mark_eV": -5.5, "upper_mark_eV": -0.7}}, "shares_within_0.3_eV_of_the_valence_band_top_percent": {"Te 5p": 79, "Ag 4d": 15, "Tl 6p": 1, "Ga 4p": 1, "Te 5s": 1, "the rest": 3}, "shares_within_0.3_eV_of_the_conduction_band_bottom_percent": {"Te 5p": 40, "Tl 6s": 18, "Te 5s": 15, "Ga 4s": 7, "Ag 4d": 3, "the rest": 17}, "shares_of_the_highest_filled_state_percent": {"Te 5p": 80, "Ag 4d": 15, "Tl 6p": 1, "the rest": 2}, "shares_of_the_lowest_empty_state_percent": {"Te 5p": 28, "Te 5s": 20, "Tl 6s": 19, "Ga 4s": 10, "Ag 4d": 1, "the rest": 22}}, "structure": {"cell": {"a": 6.408, "c": 12.586}, "sites": [["Tl", "2a", 0, 0, 0], ["Ag", "2b", 0, 0, 0.5], ["Ag", "2c", 0, 0.5, 0.25], ["Ga", "2d", 0, 0.5, 0.75], ["Te", "8g", 0.2323, 0.2519, 0.6326]], "relaxed_in": "r²SCAN+rVV10", "starting_structure": "a calculated one, made by putting other elements into a structure from the Materials Project or the Crystallography Open Database and relaxing it with the learned potential PET-OMat"}, "ground_state": {"method": "r²SCAN+rVV10", "program": "our DFT code", "energy_above_hull_meV_per_atom": 47, "magnetic_order": "none"}, "notes_on_the_results": {"notes": ["Part of Tl 6p lies far down, among the s bands, which pull its lower mark down to −11.5 eV, and can pull its centre too, which comes out at −4.31 eV, so neither is given as a value.", "Part of Ga 4p lies far down, among the s bands, which pull its lower mark down to −11.4 eV, and can pull its centre too, which comes out at −4.92 eV, so neither is given as a value.", "At the conduction-band bottom the band is so light that few k-points lie near it, so the shares within 0.3 eV of it may be off by 10 points."]}, "run_times": {"this_property": ["Our DFT code, r²SCAN+rVV10 single point with density of states (8 atoms, 5×5×5 k-mesh, 10×10×10 k-mesh for the density of states): 43 s on 16 vCPUs (Intel Xeon)."]}}